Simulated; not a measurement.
{"formula": "LiAl3", "space_group": "Pm-3m", "property": "the elastic constants, and the bulk, shear and Young's moduli, in a hybrid", "method": {"name": "small strains in a hybrid, starting from the crystal as relaxed in r²SCANh", "program": "dft", "run_in": "r²SCANh", "as_run": ["The DFT code strained the relaxed crystal in r²SCANh. Its stresses are corrected for a coarse k-mesh by runs of r²SCAN. r²SCAN has next to no gap there, so that correction is rough. With unscreened exchange a metal's shear constants may be further off."], "in_general": "The crystal is strained slightly along each independent direction, in the hybrid that relaxed it and its own magnetic order. Each cell's atoms are relaxed on a coarse k-mesh, and r²SCAN's change of stress on a fine one corrects for that, except in a magnetic or correlated insulator, or where a strain nearly closes r²SCAN's gap. The moduli are Hill's means at 0 K. The DFT code relaxes the crystal and each strained cell's atoms, and gives the stresses. Our own scripts combine them and fit the constants.", "caveats": ["Those differ slightly, which adds to the error of any difference between the runs, and can by itself fail a check."]}, "caution": "Some of these results are doubtful; see the notes after them.", "values": {"bulk_modulus_in_GPa": 71, "shear_modulus_in_GPa": 48, "Young's_modulus_in_GPa": 118}, "structure": {"cell": {"a": 4}, "sites": [["Li", "1a", 0, 0, 0], ["Al", "3c", 0, 0.5, 0.5]], "relaxed_in": "r²SCANh", "starting_structure": "a calculated one from the Materials Project"}, "notes_on_the_results": {"notes": ["The DFT code strained the relaxed crystal in r²SCANh. Its stresses are corrected for a coarse k-mesh by runs of r²SCAN. r²SCAN has next to no gap there, so that correction is rough. With unscreened exchange a metal's shear constants may be further off.", "Elastic constants in GPa (atoms relaxed under strains of about 2%): C₁₁ = 152, C₁₂ = 29.8, C₄₄ = 41.4.", "A polycrystal, by Hill's mean: bulk modulus 70.7 GPa, shear modulus 48.5 GPa, Young's modulus 118 GPa, Poisson's ratio 0.22.", "With 686 k-points on the coarse mesh in place of 500, the bulk and shear moduli are 70.6 and 54.0 GPa, and single strains' stiffnesses move by up to 18%.", "Held at the hybrid's lattice and not its own, and with its atoms relaxed, r²SCAN gives a bulk modulus of 69.9 GPa and a shear modulus of 50.1 GPa."], "on_the_method": {"caveats": ["With 686 k-points on the coarse mesh in place of 500, the bulk and shear moduli are 70.6 and 54.0 GPa, and single strains' stiffnesses move by up to 18%."]}}, "run_times": {"this_calculation": ["r²SCAN relaxation in a fixed cell for the elastic constants, 3 runs (4 atoms, 18×18×18 k-mesh, 1 step): 2 to 9 s each on 16 vCPUs, summing to 16 s.", "r²SCANh relaxation in a fixed cell for the elastic constants, 2 runs (4 atoms, 500 k-points, 1 step): 32 to 36 s each on 16 vCPUs (AMD EPYC).", "r²SCAN single point for the elastic constants, 4 runs (4 atoms): from 4 s (500 k-points) to 5 s (686 k-points) on 4 vCPUs (AMD EPYC), summing to 18 s.", "r²SCAN single point for the elastic constants, 2 runs (4 atoms, 18×18×18 k-mesh): 2 to 3 s each on 16 vCPUs (AMD EPYC).", "r²SCANh single point for the elastic constants, 2 runs (4 atoms, 686 k-points): 22 to 35 s each on 16 vCPUs (AMD EPYC).", "Together these used 40 vCPU-minutes."]}}